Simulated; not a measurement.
{"formula": "In6Sn2Bi", "space_group": "C2/c", "property": "plasma frequency and Fermi velocity", "method": {"name": "r²SCAN", "program": "The DFT code and BoltzTraP2 26.3.1", "known_error": "In our tests on 28 metals, its plasma frequencies missed the measured ones by 13% in the median and were mostly too high, most of all in the magnets Fe and FeSn, at 1.7 and 2.6 times the measured."}, "notes": ["BoltzTraP2 interpolated the bands from 6680 irreducible k-points. The sums over the Fermi surface are at 300 K, without spin–orbit coupling. The plasma frequency is Drude's, unscreened. All electrons are taken to have one mean free path λ, which isn't calculated. Correlations that make electrons heavier are left out.", "The remaining notes are on the crystal's structure and ground state.", "r²SCAN puts grey tin, the reference for Sn, about 0.1 eV per atom too far below white tin, the metal (against the real difference in Mehl et al., arXiv:2010.07168). So a metal's formation energy can be about 0.1 eV too high for each Sn atom, as our fit to measured intermetallics also finds, with a wide scatter. That changes its energy above the hull only where elemental Sn is a competing phase."], "caution": "The crystal's structure or ground state is in some doubt; see the notes after the results.", "values": {"plasma_frequency_eV": 4.05, "rms_fermi_velocity_1e5_m_per_s": 6.31, "resistivity_times_mean_free_path_1e-16_ohm_m2": 20.7, "lowest_plasma_frequency_eV": 3.91, "highest_plasma_frequency_eV": 4.22, "resistivity_times_mean_free_path_along_best_axis_1e-16_ohm_m2": 19.4, "resistivity_times_mean_free_path_along_worst_axis_1e-16_ohm_m2": 21.4}, "structure": {"cell": {"a": 13.873, "b": 12.024, "c": 6.881, "beta": 118.12}, "sites": [["In", "8f", 0.0416, 0.158, 0.5023], ["In", "8f", 0.1986, 0.309, 0.1665], ["In", "8f", 0.1548, 0.3899, 0.5274], ["Sn", "8f", 0.1624, 0.0626, 1.0025], ["Bi", "4e", 0, 0.5869, 0.25]], "relaxed_in": "r²SCAN", "starting_structure": "a calculated one from the Alexandria database"}, "ground_state": {"method": "r²SCAN", "program": "dft", "energy_above_hull_meV_per_atom": 77, "magnetic_order": "none"}, "notes_on_the_results": {"notes": ["The plasma frequency is 4.22 eV at 7° from the normal to the ab plane, 4.02 at 7° from a and 3.91 along b, with a root mean square of 4.05. On their own k-mesh, these sums have 0.44 states per eV and atom at the Fermi level.", "The resistivity times λ is 19.4 × 10⁻¹⁶ Ω m² at 2° from the normal to the ab plane, 21.3 at 2° from a and 21.4 along b, with a harmonic mean of 20.7.", "The remaining notes are on the crystal's structure and ground state.", "The crystal's relaxation moved far from the starting structure."]}, "run_times": {"this_property": ["r²SCAN single point with band energies, 16 runs (18 atoms, 96 k-points): from 33 s (bands at 51 k-points) to 9.9 min (bands at 1,336 k-points) on 16 vCPUs, summing to 43 min.", "BoltzTraP2, band interpolation and Boltzmann transport, 5 runs (18 atoms, 9 bands): from 4 s (51 irreducible k-points) to 34 s (2,471 irreducible k-points) on 4 vCPUs (AMD EPYC), summing to 61 s.", "BoltzTraP2, band interpolation and Boltzmann transport (18 atoms, 9 bands, 6,680 irreducible k-points): 1.8 min on 32 vCPUs (Intel Xeon).", "Together these used 12 vCPU-hours."]}}